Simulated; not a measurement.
{"formula": "Sr2ZnBiP", "space_group": "P2_1/m", "property": "refractive index and optical absorption", "method": {"name": "r²SCAN with spin–orbit coupling, by independent particles, with the shift that would give HSE06's gap without the coupling, and without excitons, local fields or phonons", "program": "dft", "known_error": "In our tests it missed 15 measured gaps of compounds of Tl, Pb or Bi by 0.4 eV on average, mostly too low, and eight refractive indices were 4% too high."}, "notes": ["Each transition is smeared by 0.1 eV, which limits how well an onset is placed.", "The remaining notes are on the crystal's structure and ground state.", "Without spin–orbit coupling, the gap in r²SCAN+rVV10 of a compound of Pb, Bi or Po can be far wider than the real one, as it is in PbTe and Bi₂Te₃.", "With spin–orbit coupling a gap in r²SCAN+rVV10 is usually too narrow, so it needn't be nearer the real one than the gap without."], "values": {"refractive_index_at_long_wavelengths": 3.28, "electronic_permittivity": 10.8, "refractive_index_at_589_nm": 3.54, "refractive_index_at_589_nm_by_polarisation": {"along b": 3.44, "at 33° from c": 3.38, "at 17° from a": 3.94}, "birefringence_at_long_wavelengths": 0.832, "birefringence_at_589_nm": 0.553, "abbe_number": null, "onset_of_direct_absorption_at_1_per_μm_eV": 0.95, "onset_above_band_gap_eV": 0.26, "onset_of_direct_absorption_at_10_per_μm_eV": 1.61, "direct_absorption_at_589_nm_per_μm": 31, "efficiency_of_an_ideal_solar_cell_0.5_μm_thick_by_direct_absorption_percent": 20.2}, "structure": {"cell": {"a": 7.585, "b": 4.484, "c": 9.378, "beta": 106.74}, "sites": [["Sr", "2e", 0.1946, 0.25, 0.3932], ["Sr", "2e", 0.2259, 0.25, 0.9733], ["Zn", "2e", 0.5191, 0.25, 0.74], ["Bi", "2e", 0.6938, 0.25, 0.3014], ["P", "2e", 0.8286, 0.25, 0.8235]], "relaxed_in": "r²SCAN+rVV10", "starting_structure": "a calculated one from the Alexandria database"}, "ground_state": {"method": "r²SCAN+rVV10", "program": "dft", "energy_above_hull_meV_per_atom": 3, "magnetic_order": "none"}, "notes_on_the_results": {"notes": ["Every transition is moved up by 0.11 eV, which without the coupling would make the least direct gap 0.84 eV, as in HSE06. The coupling narrows r²SCAN's least direct gap by 0.11 eV, to 0.61 eV, which the shift makes 0.73 eV. It narrows r²SCAN's band gap by 0.14 eV, and the same change turns the 0.84 eV in HSE06 into 0.70 eV.", "Some polarisation reaches 1 per μm at 0.73 eV, and at 1.54 eV all of them do, a spread of 0.81 eV. The first polarisation lies along b and the last at 9° from c, 90° apart. In between, the strongest absorption falls back to 0.88 per μm, at 0.86 eV.", "Up to 8 eV, the mean ε₂, smoothed by 0.1 eV, has a peak of 11 at 2.9 eV.", "Light of 589 nm lies above the direct gap, so the index there is the real part of a complex one, which we haven't tested and which can change fast with the wavelength. The mean index doesn't rise from 656 nm to 486, where it is 3.95 and 3.17, so it has no Abbe number.", "Sunlight (AM1.5G) offers 60.8 mA/cm² above the band gap of 0.70 eV, of which a film 500 nm thick on a mirror, with no reflection at its front, absorbs 52.4. With only the radiative loss of a perfect absorber with that gap, a film's efficiency would be 20.2%.", "Without the coupling, by the same functional and shift, absorption would reach 1 per μm at 1.06 eV, which is 0.22 eV above its band gap of 0.84 eV; the spread between polarisations would be 0.95 eV; at 589 nm the absorption would be 27 per μm and the index 3.97; a film's efficiency would be 23.2%."]}, "run_times": {"this_property": ["r²SCAN single point, 2 runs (10 atoms): 10 s (36 k-points) and 22 s (120 k-points) on 4 vCPUs (AMD EPYC).", "r²SCAN single point with band energies (10 atoms, 72 k-points, bands at 134 k-points): 13 s on 16 vCPUs (AMD EPYC).", "r²SCAN single point with band energies, 2 runs (10 atoms, 72 k-points): 16 s (bands at 16 k-points) and 16 s (bands at 15 k-points) on 4 vCPUs (AMD EPYC).", "HSE06 single point with band energies (10 atoms, 50 k-points, bands at 6 k-points): 35 s on 16 vCPUs (AMD EPYC).", "r²SCAN+SOC single point with band energies (10 atoms, 50 k-points, with a search for the band edges over many further k-points): 20 s on 16 vCPUs (AMD EPYC).", "r²SCAN+SOC ground state and band symmetries (10 atoms, 96 k-points): 67 s on 16 vCPUs (AMD EPYC).", "r²SCAN+SOC single point with independent-particle optics (10 atoms, 120 k-points, 960-point k-mesh for the optics, 148 empty bands): 42 min on 16 vCPUs (AMD EPYC).", "r²SCAN single point with independent-particle optics (10 atoms, 120 k-points, 960-point k-mesh for the optics, 74 empty bands): 3.4 min on 16 vCPUs (AMD EPYC).", "r²SCAN single point with independent-particle optics (10 atoms, 120 k-points, 74 empty bands, k·p interpolation between the k-points): 15 min on 4 vCPUs (AMD EPYC).", "Together these used 14 vCPU-hours."]}}